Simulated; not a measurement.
{"formula": "Cs6K3AlSb4", "space_group": "P6_3/mmc", "property": "refractive index and optical absorption", "method": {"name": "r²SCAN+rVV10 by independent particles, moved to HSE06's gap, without excitons, local fields, phonons or spin–orbit coupling", "program": "dft", "known_error": "In our tests on 54 crystals with direct gaps over 1.2 eV, it missed the refractive index measured below the gap by 3% on average, while Abbe numbers were about a quarter too high, and absorption near the edge was often only half the measured."}, "notes": ["If p, d or f levels of Sb form a band edge, spin–orbit coupling mixes them, which can brighten a weak or forbidden transition, though not one that parity forbids, and can shrink the spread between polarisations.", "The onsets share the error of HSE06's gap. In our tests on 150 semiconductors to which it gave 1 to 4 eV, HSE06 missed the measured gap by 0.3 eV on average, and was up to about 1 eV too narrow in ionic ones.", "The remaining notes are on the crystal's structure and ground state.", "Without spin–orbit coupling, a narrow gap in r²SCAN+rVV10 of a compound of Sb, Te, Hg or Tl can be too wide as well as too narrow."], "caution": "Some of these results are doubtful; see the notes after them.", "values": {"refractive_index_at_long_wavelengths": 2.55, "electronic_permittivity": 6.49, "refractive_index_at_589_nm": 3.23, "refractive_index_at_589_nm_by_polarisation": {"across c": 3.48, "along c": 2.74}, "birefringence_at_long_wavelengths": 0.306, "birefringence_at_589_nm": 0.735, "abbe_number": null, "onset_of_direct_absorption_at_1_per_μm_eV": 1.77, "onset_above_band_gap_eV": 0.36, "onset_of_direct_absorption_at_10_per_μm_eV": 1.96, "direct_absorption_at_589_nm_per_μm": 19, "efficiency_of_an_ideal_solar_cell_0.5_μm_thick_by_direct_absorption_percent": 21.4}, "structure": {"cell": {"a": 10.948, "c": 11.463}, "sites": [["Cs", "12k", 0.2094, 0.4188, 0.5426], ["K", "6h", 0.1193, 0.2386, 0.25], ["Al", "2c", "1/3", "2/3", 0.25], ["Sb", "2a", 0, 0, 0], ["Sb", "6h", 0.4731, 0.9462, 0.25]], "relaxed_in": "r²SCAN+rVV10", "starting_structure": "a measured one from the Crystallography Open Database"}, "ground_state": {"method": "r²SCAN+rVV10", "program": "dft", "energy_above_hull_meV_per_atom": 0, "magnetic_order": "none"}, "notes_on_the_results": {"notes": ["Every transition is moved up by 0.29 eV, which makes the least direct gap 1.42 eV, as in HSE06. That is also its band gap.", "The transition across r²SCAN+rVV10's least direct gap, at Γ, is forbidden or nearly so: its Kane energy 2|p|²/m is under 0.01 eV. The first transition at that point whose mean Kane energy is 1 eV or more lies 0.36 eV higher.", "Direct absorption that is under 1 per μm, but can still matter in a thick piece, begins at the least direct gap of 1.42 eV.", "Some polarisation reaches 1 per μm at 1.77 eV, and at 1.97 eV all of them do, a spread of 0.21 eV. By axis, it is first reached at 1.77 eV across c and 1.97 eV along c.", "Up to 8 eV, the mean ε₂, smoothed by 0.1 eV, has peaks of 5.4 at 2.5 eV, 10 at 3.5 eV and 4.7 at 5.6 eV.", "Light of 589 nm lies above the direct gap, so the index there is the real part of a complex one, which we haven't tested and which can change fast with the wavelength. The mean index doesn't rise from 656 nm to 486, where it is 3.33 and 2.89, so it has no Abbe number.", "Sunlight (AM1.5G) offers 32.2 mA/cm² above the band gap of 1.42 eV, of which a film 500 nm thick on a mirror, with no reflection at its front, absorbs 21.0. With only the radiative loss of a perfect absorber with that gap, a film's efficiency would be 21.4%.", "Spin–orbit coupling, which is left out, narrows the least direct gap by 0.06 eV, and may move the onsets by as much."]}, "run_times": {"this_property": ["HSE06 single point with band energies (28 atoms, 2×2×2 k-mesh, bands at 2 k-points): 29 s on 32 vCPUs (AMD EPYC).", "r²SCAN+rVV10 single point with independent-particle optics (28 atoms, 3×3×3 k-mesh, 340 bands, k·p interpolation between the k-points): 67 s on 16 vCPUs (AMD EPYC).", "r²SCAN+rVV10 single point with independent-particle optics (28 atoms, 3×3×3 k-mesh, 1 k-point for the optics, 50 empty bands): 31 s on 16 vCPUs (AMD EPYC).", "Together these used 42 vCPU-minutes."]}}